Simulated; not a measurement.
{"material": "Ni₂Ga₃ on β-Ga₂O₃(001)", "family": "contacts to zinc oxide and gallium oxide", "design": {"semiconductor": "beta-Ga2O3", "face": "(001)", "contact": "Ni2Ga3"}, "name": "Ni₂Ga₃ on β-Ga₂O₃(001)", "semiconductor": "beta-Ga2O3", "semiconductor_face": "(001)", "contact": "Ni2Ga3", "contact_structure": "relaxed from COD 7221118", "contact_space_group": "P-3m1", "spin": "none, so any magnetic order is left out", "terminating_element": null, "segregated_element": null, "method": "Periodic cells of alternating semiconductor and contact, each with two interfaces and its own orientation of the contact, which takes the strain. The learned potential PET-MAD chose each cell's endings and arrangement. The DFT code then relaxed all but the semiconductor's middle in r²SCAN (PAW, 480 eV). A barrier joins r²SCAN's Fermi level to the bulk's HSE06 band edges through the electrostatic potential in that middle. It and the interface energy are means of the cell's two interfaces. The interface energy is against the bulk semiconductor and the strained contact, whose strain energy is the learned potential's, at the chemical potentials given, which are in the middle of any range that is left free, and against the pure element for any added atoms. That with no reservoir has each cell at the potentials that favour it least, of those that the two crystals allow. A relaxation has settled once its forces are under 0.12 eV/Å and the next step promises under 0.03 eV, or once they are under 0.35 eV/Å and two steps have gained under 0.03 eV.", "check_against_measurements": {"summary": "This method failed its comparison with measurements on such contacts. Against published electron barriers of 28 contacts on ZnO and β-Ga₂O₃, it was 0.57 eV off (root mean square), and 0.28 eV too low on average. The difference between two contacts was 0.75 eV off, which is worse than the 0.25 eV of predicting none, as it makes barriers vary with the metal far more than measured ones do. Compounds and interface energies are unchecked. That comparison came before the search was made to favour stoichiometric faces, and a rerun of most of its cases was still worse than predicting none. The calculated gaps of ZnO and β-Ga₂O₃ are only 2.50 and 4.19 eV, against a measured 3.35 (as quoted in Allen's thesis, University of Canterbury, 2008) and 4.88 (as quoted by Mock et al., Physical Review B 96, 245205, 2017), so hole barriers are probably too low. So these values are this method's, and aren't known to be a real contact's.", "properties": {}}, "notes": ["every interface is clean and at 0 K; the search lets the outer 3 to 4 Å of each crystal mix, which for a reactive metal can take up most or all of the contact, as that may be only 11 Å thick", "the search is short and can miss the lowest arrangement, and the barriers have no image lowering or band bending", "the k-mesh is shifted to leave out the zone's centre, so states at a band's very edge aren't sampled; a negative barrier means that the Fermi level lies in the band, and its size is rough", "in choosing the cells, any more or less O than a stoichiometric face has was priced at whichever end of the semiconductor's range of chemical potentials favours it least"], "caution": "Some of these results are doubtful; see the notes after them.", "electron_barrier_eV": 0.75, "hole_barrier_eV": 3.44, "hse06_band_gap_eV": 4.19, "interface_energy_J_per_m2": 1.53, "interface_energy_with_no_reservoir_J_per_m2": 1.56, "values_are": "means over the cells", "cells_without_a_result": 0, "barrier_standard_error_eV": 0.19, "barrier_standard_error_is": "from the 0.27 eV by which such a contact's cells usually scatter", "chemical_potentials_against_the_elements_eV": {"Ga": -0.35, "O": -3.24, "Ni": -0.53}, "cells": [{"contact_face": "(10-10)", "contact_strains_percent": [1.2, -5.7], "area_angstrom2": 37.2, "formula": "Ga58Ni17O48", "electron_barrier_eV": 0.82, "hole_barrier_eV": 3.37, "interface_energy_J_per_m2": 1.53, "rough_electron_barriers_at_the_semiconductors_upper_and_lower_faces_from_the_field_in_its_middle_eV": [0.93, 0.71], "k_mesh": [4, 4, 1], "largest_force_eV_per_angstrom": 0.05, "relaxation_settled": true, "thickest_mixed_layer_angstrom": 0.0, "contact_atoms": 43, "contact_atoms_over_3.6_angstrom_from_the_semiconductors": 30, "structure_from_the_learned_potential": {"lattice_angstrom": [[-6.077, 0.0, 0.0], [1.519, -6.128, 0.0], [2.17, 2.877, 38.252]], "species": ["Ga", "Ga", "Ni", "Ni", "Ni", "Ga", "Ni", "Ga", "Ni", "Ga", "Ga", "O", "O", "Ga", "Ga", "O", "O", "Ga", "Ga", "O", "O", "O", "O", "Ga", "Ga", "O", "O", "Ga", "Ga", "O", "O", "O", "O", "Ga", "Ga", "O", "O", "Ga", "Ga", "O", "O", "O", "O", "Ga", "Ga", "O", "O", "Ga", "Ga", "O", "O", "O", "O", "Ga", "Ga", "O", "O", "Ga", "Ga", "O", "O", "O", "O", "Ga", "Ga", "O", "O", "Ga", "Ga", "O", "O", "O", "O", "Ga", "Ga", "O", "O", "Ga", "Ga", "O", "O", "O", "O", "Ga", "Ga", "O", "O", "Ga", "Ga", "O", "O", "Ga", "Ga", "Ga", "Ni", "Ga", "Ni", "Ni", "Ni", "Ga", "Ga", "Ga", "Ga", "Ga", "Ga", "Ni", "Ni", "Ni", "Ni", "Ga", "Ga", "Ga", "Ga", "Ga", "Ga", "Ni", "Ni", "Ni", "Ni", "Ga", "Ga", "Ga", "Ga"], "cartesian_positions_angstrom": [[-5.084, -3.108, -14.665], [-2.914, -0.211, -14.475], [-0.957, -1.586, -14.415], [-3.234, -4.765, -14.306], [0.583, -5.286, -13.469], [-1.345, -3.922, -13.269], [-3.158, -2.369, -12.913], [-4.785, -0.56, -12.64], [0.357, -2.642, -12.492], [-1.402, -1.079, -12.02], [-4.099, -4.302, -11.886], [-3.131, -5.795, -10.848], [0.013, -5.97, -10.618], [-2.931, -2.612, -10.299], [0.023, -2.757, -10.213], [-4.461, -3.785, -9.896], [-1.515, -3.732, -9.777], [-1.546, -5.608, -9.514], [-4.573, -5.697, -9.383], [-3.072, -1.383, -8.897], [0.024, -1.456, -8.827], [-3.038, -5.512, -8.126], [0.001, -5.505, -8.081], [-4.554, -1.3, -7.424], [-1.521, -1.278, -7.402], [-4.557, -3.204, -7.151], [-1.525, -3.177, -7.101], [-3.037, -4.173, -6.799], [-0.006, -4.16, -6.78], [0.008, -0.925, -6.272], [-3.045, -0.928, -6.279], [-3.04, -4.653, -5.04], [0.0, -4.652, -5.03], [0.0, -1.377, -4.484], [-3.038, -1.377, -4.484], [-4.557, -2.371, -4.196], [-1.519, -2.371, -4.196], [-4.557, -4.28, -3.866], [-1.519, -4.28, -3.866], [0.0, -0.043, -3.178], [-3.038, -0.043, -3.178], [-3.038, -4.115, -2.462], [0.0, -4.115, -2.462], [-3.038, -6.005, -1.775], [0.0, -6.005, -1.775], [-4.557, -1.787, -1.445], [-1.519, -1.787, -1.445], [-3.038, -2.78, -1.156], [0.0, -2.78, -1.156], [-4.557, -5.652, -0.616], [-1.519, -5.652, -0.616], [-3.038, -3.248, 0.616], [0.0, -3.248, 0.616], [-4.557, -6.119, 1.156], [-1.519, -6.119, 1.156], [-4.557, -0.985, 1.445], [-1.519, -0.985, 1.445], [-4.557, -2.894, 1.775], [-1.519, -2.894, 1.775], [-4.557, -4.785, 2.462], [-1.519, -4.785, 2.462], [-3.038, -2.729, 3.178], [0.0, -2.729, 3.178], [-3.038, -4.619, 3.866], [0.0, -4.619, 3.866], [-4.557, -0.401, 4.196], [-1.519, -0.401, 4.196], [-3.038, -1.394, 4.484], [0.0, -1.394, 4.484], [-4.555, -4.25, 5.039], [-1.52, -4.251, 5.032], [-3.046, -1.845, 6.264], [0.006, -1.836, 6.284], [-1.516, -4.734, 6.787], [-4.558, -4.724, 6.799], [0.005, -5.714, 7.1], [-3.04, -5.683, 7.189], [-1.523, -1.484, 7.406], [-4.558, -1.472, 7.424], [-1.525, -3.391, 8.089], [-4.546, -3.396, 8.125], [-3.066, -1.306, 8.79], [0.024, -1.363, 8.897], [-3.017, -3.192, 9.395], [0.025, -3.262, 9.533], [-0.005, -5.136, 9.827], [-3.089, -5.134, 10.116], [-3.029, -0.061, 10.233], [-0.099, -0.154, 10.322], [-1.538, -2.94, 10.643], [-4.482, -2.988, 10.767], [-1.782, -1.51, 11.869], [-3.773, -4.366, 11.912], [-4.218, -1.757, 12.745], [-0.04, -0.254, 12.882], [-0.416, -4.889, 13.248], [-2.235, -3.369, 13.352], [-4.487, -3.996, 14.216], [-2.228, -1.008, 14.259], [-0.228, -2.399, 14.291], [-2.624, -5.621, 14.344], [0.99, -5.984, 15.43], [-2.854, -2.893, 15.554], [0.765, -3.374, 16.599], [-3.018, -0.303, 16.614], [-1.074, -1.817, 16.674], [-3.383, -4.91, 16.682], [-3.346, -2.503, 17.87], [0.461, -5.557, 17.823], [-5.203, -0.96, 17.912], [-1.409, -4.02, 17.89], [-3.921, -4.473, 19.056], [-1.633, -1.389, 19.033], [-4.141, -1.854, 20.2], [-0.332, -4.898, 20.165], [0.069, -0.312, 20.267], [-2.206, -3.356, 20.234], [-2.155, -0.953, 21.405], [-4.475, -4.058, 21.44], [-2.532, -5.544, 21.426], [-0.241, -2.504, 21.489], [-2.704, -2.958, 22.566], [1.094, -6.051, 22.678]]}, "structure_relaxed_in_r2scan": {"lattice_angstrom": [[-6.077, 0.0, 0.0], [1.519, -6.128, 0.0], [2.178, 2.883, 38.272]], "species": ["Ga", "Ga", "Ni", "Ni", "Ni", "Ga", "Ni", "Ga", "Ni", "Ga", "Ga", "O", "O", "Ga", "Ga", "O", "O", "Ga", "Ga", "O", "O", "O", "O", "Ga", "Ga", "O", "O", "Ga", "Ga", "O", "O", "O", "O", "Ga", "Ga", "O", "O", "Ga", "Ga", "O", "O", "O", "O", "Ga", "Ga", "O", "O", "Ga", "Ga", "O", "O", "O", "O", "Ga", "Ga", "O", "O", "Ga", "Ga", "O", "O", "O", "O", "Ga", "Ga", "O", "O", "Ga", "Ga", "O", "O", "O", "O", "Ga", "Ga", "O", "O", "Ga", "Ga", "O", "O", "O", "O", "Ga", "Ga", "O", "O", "Ga", "Ga", "O", "O", "Ga", "Ga", "Ga", "Ni", "Ga", "Ni", "Ni", "Ni", "Ga", "Ga", "Ga", "Ga", "Ga", "Ga", "Ni", "Ni", "Ni", "Ni", "Ga", "Ga", "Ga", "Ga", "Ga", "Ga", "Ni", "Ni", "Ni", "Ni", "Ga", "Ga", "Ga", "Ga"], "cartesian_positions_angstrom": [[-5.09, -3.086, -14.639], [-2.909, -0.191, -14.423], [-0.982, -1.583, -14.39], [-3.24, -4.75, -14.319], [0.6, -5.279, -13.429], [-1.348, -3.917, -13.26], [-3.154, -2.339, -12.922], [-4.839, -0.574, -12.731], [0.368, -2.672, -12.476], [-1.377, -1.104, -12.0], [-4.032, -4.289, -11.903], [-3.131, -5.783, -10.832], [0.006, -5.992, -10.596], [-2.941, -2.622, -10.282], [0.02, -2.757, -10.208], [-4.468, -3.775, -9.869], [-1.514, -3.727, -9.743], [-1.561, -5.609, -9.541], [-4.574, -5.688, -9.395], [-3.074, -1.378, -8.875], [0.024, -1.448, -8.799], [-3.038, -5.504, -8.113], [0.006, -5.495, -8.067], [-4.556, -1.282, -7.427], [-1.518, -1.26, -7.414], [-4.555, -3.185, -7.112], [-1.526, -3.159, -7.061], [-3.036, -4.163, -6.804], [-0.006, -4.149, -6.785], [0.008, -0.915, -6.255], [-3.044, -0.921, -6.268], [-3.038, -4.634, -5.029], [-0.0, -4.633, -5.019], [0.0, -1.377, -4.484], [-3.038, -1.377, -4.484], [-4.557, -2.371, -4.196], [-1.519, -2.371, -4.196], [-4.557, -4.28, -3.866], [-1.519, -4.28, -3.866], [0.0, -0.043, -3.178], [-3.038, -0.043, -3.178], [-3.038, -4.115, -2.462], [0.0, -4.115, -2.462], [-3.038, -6.005, -1.775], [0.0, -6.005, -1.775], [-4.557, -1.787, -1.445], [-1.519, -1.787, -1.445], [-3.038, -2.78, -1.156], [0.0, -2.78, -1.156], [-4.557, -5.652, -0.616], [-1.519, -5.652, -0.616], [-3.038, -3.248, 0.616], [0.0, -3.248, 0.616], [-4.557, -6.119, 1.156], [-1.519, -6.119, 1.156], [-4.557, -0.985, 1.445], [-1.519, -0.985, 1.445], [-4.557, -2.894, 1.775], [-1.519, -2.894, 1.775], [-4.557, -4.785, 2.462], [-1.519, -4.785, 2.462], [-3.038, -2.729, 3.178], [0.0, -2.729, 3.178], [-3.038, -4.619, 3.866], [0.0, -4.619, 3.866], [-4.557, -0.401, 4.196], [-1.519, -0.401, 4.196], [-3.038, -1.394, 4.484], [0.0, -1.394, 4.484], [-4.556, -4.272, 5.025], [-1.52, -4.274, 5.023], [-3.044, -1.859, 6.248], [0.004, -1.846, 6.271], [-1.515, -4.753, 6.792], [-4.559, -4.741, 6.798], [0.005, -5.737, 7.067], [-3.041, -5.71, 7.152], [-1.522, -1.505, 7.421], [-4.557, -1.498, 7.432], [-1.527, -3.411, 8.08], [-4.544, -3.411, 8.101], [-3.061, -1.326, 8.769], [0.026, -1.366, 8.885], [-3.014, -3.22, 9.406], [0.029, -3.276, 9.541], [-0.007, -5.157, 9.797], [-3.057, -5.153, 10.116], [-3.016, -0.093, 10.25], [-0.086, -0.148, 10.334], [-1.53, -2.924, 10.626], [-4.485, -3.032, 10.717], [-1.804, -1.507, 11.881], [-3.836, -4.339, 11.942], [-4.201, -1.724, 13.009], [-0.06, -0.237, 12.899], [-0.426, -4.865, 13.265], [-2.284, -3.347, 13.395], [-4.502, -3.983, 14.278], [-2.209, -0.978, 14.314], [-0.268, -2.412, 14.307], [-2.623, -5.581, 14.361], [1.002, -5.969, 15.459], [-2.864, -2.872, 15.614], [0.757, -3.354, 16.658], [-3.026, -0.283, 16.683], [-1.084, -1.791, 16.699], [-3.386, -4.898, 16.712], [-3.346, -2.489, 17.93], [0.459, -5.542, 17.864], [-5.209, -0.959, 17.945], [-1.411, -4.006, 17.918], [-3.921, -4.468, 19.086], [-1.627, -1.38, 19.075], [-4.141, -1.849, 20.257], [-0.333, -4.89, 20.212], [0.071, -0.312, 20.309], [-2.21, -3.352, 20.261], [-2.153, -0.941, 21.461], [-4.464, -4.065, 21.491], [-2.529, -5.54, 21.451], [-0.24, -2.506, 21.526], [-2.697, -2.956, 22.61], [1.098, -6.04, 22.731]]}}, {"contact_face": "(10-10)", "contact_strains_percent": [1.2, -5.7], "area_angstrom2": 37.2, "formula": "Ga59Ni17O50", "electron_barrier_eV": 0.67, "hole_barrier_eV": 3.51, "interface_energy_J_per_m2": 1.54, "rough_electron_barriers_at_the_semiconductors_upper_and_lower_faces_from_the_field_in_its_middle_eV": [0.97, 0.38], "k_mesh": [4, 4, 1], "largest_force_eV_per_angstrom": 0.035, "relaxation_settled": true, "thickest_mixed_layer_angstrom": 0.0, "contact_atoms": 43, "contact_atoms_over_3.6_angstrom_from_the_semiconductors": 28, "structure_from_the_learned_potential": {"lattice_angstrom": [[-6.077, 0.0, 0.0], [1.519, -6.128, 0.0], [-1.419, 1.527, 39.696]], "species": ["Ga", "Ga", "Ni", "Ni", "Ga", "Ni", "Ga", "Ni", "Ga", "Ga", "Ga", "O", "O", "O", "O", "Ga", "Ga", "O", "O", "Ga", "Ga", "O", "O", "O", "O", "Ga", "Ga", "O", "O", "Ga", "Ga", "O", "O", "O", "O", "Ga", "Ga", "O", "O", "Ga", "Ga", "O", "O", "O", "O", "Ga", "Ga", "O", "O", "Ga", "Ga", "O", "O", "O", "O", "Ga", "Ga", "O", "O", "Ga", "Ga", "O", "O", "O", "O", "Ga", "Ga", "O", "O", "Ga", "Ga", "O", "O", "O", "O", "Ga", "Ga", "O", "O", "Ga", "Ga", "O", "O", "O", "O", "Ga", "Ga", "O", "O", "Ga", "Ga", "O", "O", "Ga", "Ga", "Ni", "Ni", "Ga", "Ga", "Ni", "Ni", "Ni", "Ga", "Ga", "Ga", "Ga", "Ga", "Ga", "Ni", "Ni", "Ni", "Ni", "Ga", "Ga", "Ga", "Ga", "Ga", "Ga", "Ni", "Ni", "Ni", "Ni", "Ga", "Ga", "Ga", "Ga"], "cartesian_positions_angstrom": [[-4.55, -4.422, -15.665], [-2.312, -1.413, -15.622], [-0.419, -2.941, -15.576], [-2.676, -5.973, -15.563], [-0.059, -0.694, -14.512], [-4.268, -2.218, -14.456], [-2.389, -3.837, -14.376], [-0.491, -5.447, -14.233], [0.199, -3.473, -13.228], [-4.526, -1.005, -12.305], [-1.567, -0.716, -12.261], [-2.956, -1.955, -11.783], [-0.097, -2.127, -11.775], [-3.059, -6.075, -10.77], [0.017, -6.011, -10.636], [-3.022, -2.779, -10.117], [-0.018, -2.838, -10.018], [-4.542, -3.792, -10.023], [-1.541, -3.828, -9.952], [-1.541, -5.723, -9.545], [-4.536, -5.695, -9.54], [-3.044, -1.457, -8.815], [0.003, -1.459, -8.808], [-3.044, -5.511, -8.164], [0.004, -5.506, -8.127], [-1.52, -1.263, -7.401], [-4.558, -1.286, -7.404], [-4.56, -3.21, -7.17], [-1.518, -3.196, -7.157], [-3.036, -4.187, -6.814], [-0.004, -4.192, -6.796], [0.004, -0.913, -6.267], [-3.044, -0.91, -6.267], [-3.039, -4.644, -5.049], [-0.0, -4.647, -5.036], [0.0, -1.377, -4.484], [-3.038, -1.377, -4.484], [-4.557, -2.371, -4.196], [-1.519, -2.371, -4.196], [-4.557, -4.28, -3.866], [-1.519, -4.28, -3.866], [0.0, -0.043, -3.178], [-3.038, -0.043, -3.178], [-3.038, -4.115, -2.462], [0.0, -4.115, -2.462], [-3.038, -6.005, -1.775], [0.0, -6.005, -1.775], [-4.557, -1.787, -1.445], [-1.519, -1.787, -1.445], [-3.038, -2.78, -1.156], [0.0, -2.78, -1.156], [-4.557, -5.652, -0.616], [-1.519, -5.652, -0.616], [-3.038, -3.248, 0.616], [0.0, -3.248, 0.616], [-4.557, -6.119, 1.156], [-1.519, -6.119, 1.156], [-4.557, -0.985, 1.445], [-1.519, -0.985, 1.445], [-4.557, -2.894, 1.775], [-1.519, -2.894, 1.775], [-4.557, -4.785, 2.462], [-1.519, -4.785, 2.462], [-3.038, -2.729, 3.178], [0.0, -2.729, 3.178], [-3.038, -4.619, 3.866], [0.0, -4.619, 3.866], [-4.557, -0.401, 4.196], [-1.519, -0.401, 4.196], [-3.038, -1.394, 4.484], [0.0, -1.394, 4.484], [-4.553, -4.248, 5.027], [-1.523, -4.249, 5.028], [-3.044, -1.83, 6.275], [0.004, -1.834, 6.28], [-4.555, -4.738, 6.78], [-1.517, -4.737, 6.783], [0.004, -5.721, 7.068], [-3.038, -5.691, 7.187], [-1.52, -1.482, 7.422], [-4.558, -1.474, 7.428], [-4.548, -3.396, 8.082], [-1.538, -3.393, 8.078], [-3.066, -1.317, 8.858], [0.019, -1.369, 8.884], [-3.035, -3.209, 9.405], [0.045, -3.314, 9.466], [-0.037, -5.2, 9.737], [-3.126, -5.128, 10.103], [-0.115, -0.118, 10.273], [-3.058, -0.05, 10.292], [-1.475, -3.008, 10.598], [-4.529, -3.035, 10.698], [-3.861, -4.281, 11.954], [-1.439, -1.868, 12.024], [-3.035, -0.361, 12.588], [1.017, -6.012, 13.016], [-4.868, -1.52, 13.17], [-0.971, -4.384, 13.261], [-2.932, -2.881, 13.59], [-0.649, -2.288, 14.421], [-2.94, -5.317, 14.433], [-4.882, -3.874, 14.654], [-2.57, -0.759, 14.82], [-0.0, -0.362, 15.686], [-2.28, -3.438, 15.806], [0.177, -2.941, 16.917], [-2.119, -5.998, 16.97], [-4.057, -4.509, 16.951], [-1.736, -1.407, 16.975], [-1.79, -3.812, 18.135], [-5.589, -0.759, 18.118], [0.085, -5.354, 18.212], [-3.719, -2.305, 18.197], [-1.215, -1.848, 19.349], [-3.505, -4.916, 19.335], [-0.99, -4.474, 20.495], [-4.789, -1.409, 20.475], [0.87, -6.012, 20.553], [-2.92, -2.954, 20.54], [-2.951, -5.344, 21.683], [-0.685, -2.282, 21.709], [-2.625, -0.769, 21.788], [-4.873, -3.807, 21.769], [-2.376, -3.4, 22.939], [-0.122, -0.293, 22.891]]}, "structure_relaxed_in_r2scan": {"lattice_angstrom": [[-6.077, 0.0, 0.0], [1.519, -6.128, 0.0], [-1.429, 1.532, 39.708]], "species": ["Ga", "Ga", "Ni", "Ni", "Ga", "Ni", "Ga", "Ni", "Ga", "Ga", "Ga", "O", "O", "O", "O", "Ga", "Ga", "O", "O", "Ga", "Ga", "O", "O", "O", "O", "Ga", "Ga", "O", "O", "Ga", "Ga", "O", "O", "O", "O", "Ga", "Ga", "O", "O", "Ga", "Ga", "O", "O", "O", "O", "Ga", "Ga", "O", "O", "Ga", "Ga", "O", "O", "O", "O", "Ga", "Ga", "O", "O", "Ga", "Ga", "O", "O", "O", "O", "Ga", "Ga", "O", "O", "Ga", "Ga", "O", "O", "O", "O", "Ga", "Ga", "O", "O", "Ga", "Ga", "O", "O", "O", "O", "Ga", "Ga", "O", "O", "Ga", "Ga", "O", "O", "Ga", "Ga", "Ni", "Ni", "Ga", "Ga", "Ni", "Ni", "Ni", "Ga", "Ga", "Ga", "Ga", "Ga", "Ga", "Ni", "Ni", "Ni", "Ni", "Ga", "Ga", "Ga", "Ga", "Ga", "Ga", "Ni", "Ni", "Ni", "Ni", "Ga", "Ga", "Ga", "Ga"], "cartesian_positions_angstrom": [[-4.559, -4.428, -15.653], [-2.325, -1.428, -15.616], [-0.427, -2.93, -15.618], [-2.674, -5.978, -15.611], [-0.067, -0.689, -14.553], [-4.299, -2.22, -14.467], [-2.411, -3.85, -14.358], [-0.514, -5.458, -14.238], [0.144, -3.454, -13.288], [-4.514, -1.002, -12.332], [-1.58, -0.666, -12.283], [-2.943, -1.926, -11.754], [-0.088, -2.113, -11.784], [-3.055, -6.078, -10.747], [0.022, -5.992, -10.624], [-3.018, -2.768, -10.12], [-0.019, -2.819, -10.048], [-4.539, -3.772, -9.978], [-1.538, -3.812, -9.906], [-1.538, -5.714, -9.56], [-4.531, -5.683, -9.548], [-3.042, -1.449, -8.794], [0.005, -1.457, -8.796], [-3.044, -5.505, -8.147], [0.009, -5.499, -8.108], [-1.519, -1.249, -7.411], [-4.556, -1.272, -7.412], [-4.557, -3.192, -7.125], [-1.518, -3.179, -7.11], [-3.034, -4.178, -6.815], [-0.002, -4.178, -6.799], [0.005, -0.909, -6.255], [-3.042, -0.902, -6.254], [-3.038, -4.629, -5.036], [0.0, -4.631, -5.025], [0.0, -1.377, -4.484], [-3.038, -1.377, -4.484], [-4.557, -2.371, -4.196], [-1.519, -2.371, -4.196], [-4.557, -4.28, -3.866], [-1.519, -4.28, -3.866], [0.0, -0.043, -3.178], [-3.038, -0.043, -3.178], [-3.038, -4.115, -2.462], [0.0, -4.115, -2.462], [-3.038, -6.005, -1.775], [0.0, -6.005, -1.775], [-4.557, -1.787, -1.445], [-1.519, -1.787, -1.445], [-3.038, -2.78, -1.156], [0.0, -2.78, -1.156], [-4.557, -5.652, -0.616], [-1.519, -5.652, -0.616], [-3.038, -3.248, 0.616], [0.0, -3.248, 0.616], [-4.557, -6.119, 1.156], [-1.519, -6.119, 1.156], [-4.557, -0.985, 1.445], [-1.519, -0.985, 1.445], [-4.557, -2.894, 1.775], [-1.519, -2.894, 1.775], [-4.557, -4.785, 2.462], [-1.519, -4.785, 2.462], [-3.038, -2.729, 3.178], [0.0, -2.729, 3.178], [-3.038, -4.619, 3.866], [0.0, -4.619, 3.866], [-4.557, -0.401, 4.196], [-1.519, -0.401, 4.196], [-3.038, -1.394, 4.484], [0.0, -1.394, 4.484], [-4.553, -4.266, 5.016], [-1.521, -4.268, 5.017], [-3.04, -1.842, 6.26], [0.008, -1.841, 6.269], [-4.554, -4.752, 6.781], [-1.514, -4.753, 6.784], [0.006, -5.74, 7.039], [-3.036, -5.712, 7.144], [-1.515, -1.498, 7.436], [-4.553, -1.492, 7.438], [-4.543, -3.411, 8.068], [-1.53, -3.409, 8.065], [-3.051, -1.339, 8.828], [0.028, -1.366, 8.87], [-3.022, -3.233, 9.417], [0.053, -3.322, 9.465], [-0.026, -5.213, 9.721], [-3.093, -5.143, 10.072], [-0.094, -0.103, 10.295], [-3.041, -0.068, 10.287], [-1.463, -2.995, 10.578], [-4.52, -3.056, 10.673], [-3.889, -4.245, 12.01], [-1.433, -1.879, 12.03], [-3.036, -0.357, 12.586], [0.982, -6.019, 12.967], [-4.874, -1.488, 13.262], [-0.986, -4.383, 13.313], [-2.934, -2.843, 13.597], [-0.685, -2.264, 14.42], [-2.988, -5.3, 14.379], [-4.893, -3.837, 14.653], [-2.586, -0.719, 14.828], [-0.001, -0.359, 15.687], [-2.29, -3.443, 15.807], [0.154, -2.94, 16.941], [-2.137, -5.993, 16.99], [-4.073, -4.504, 16.93], [-1.754, -1.395, 16.96], [-1.809, -3.815, 18.145], [-5.603, -0.758, 18.127], [0.075, -5.355, 18.205], [-3.726, -2.299, 18.178], [-1.227, -1.848, 19.343], [-3.52, -4.918, 19.333], [-1.007, -4.48, 20.499], [-4.807, -1.425, 20.483], [0.862, -6.016, 20.548], [-2.926, -2.96, 20.528], [-2.969, -5.337, 21.689], [-0.701, -2.283, 21.714], [-2.646, -0.759, 21.76], [-4.896, -3.802, 21.753], [-2.398, -3.383, 22.945], [-0.133, -0.295, 22.882]]}}], "notes_on_the_results": {"notes": ["the valence edge is the highest level on the k-mesh, without spin–orbit coupling, so the gap and the hole barrier may be a little over this method's converged values"]}, "run_times": ["structure search with the learned potential PET-MAD, 2 runs (123 to 126 atoms): 848 to 870 s each on 16 vCPUs (AMD EPYC).", "r²SCAN relaxation, 2 runs (123 to 126 atoms): 195 to 201 s each on 16 vCPUs (Intel Xeon).", "r²SCAN single point (123 atoms): 382 s on 16 vCPUs (Intel Xeon).", "r²SCAN single point (126 atoms): 183 s on 16 vCPUs (Intel Xeon)."]}